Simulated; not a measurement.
{"formula": "Rb2PbP4O12", "space_group": "I-4", "property": "effective masses", "method": {"name": "r²SCAN without spin–orbit coupling or phonons, as the bare bands' conductivity masses, averaged over each edge's carriers at 300 K", "program": "The DFT code and BoltzTraP2 26.3.1", "known_error": "Without spin–orbit coupling, masses in compounds of Tl, Pb, Bi, Po or At can be far off, and in our tests on two lead chalcogenides were about four times the measured ones or more."}, "notes": ["A carrier's mass is the harmonic mean over directions.", "The distance to the next band is the least at one k-point, among the states within 0.1 eV of the edge.", "Spin–orbit coupling on its heavy atoms can change the masses markedly.", "Coordinates of k are in the reciprocal axes of the conventional cell.", "The remaining notes are on the crystal's structure and ground state.", "The gap in r²SCAN is typically 20 to 30% too narrow, by our tests.", "With spin–orbit coupling a gap in r²SCAN is usually too narrow, so it needn't be nearer the real one than the gap without."], "values": {"electron_mass_mₑ": 1.8, "electron_masses_by_direction_mₑ": {"in the ab plane": 2.5, "along c": 1.2}, "electron_density_of_states_mass_mₑ": 2.9, "effective_density_of_conduction_states_at_300_K_per_cm3": 1.2e+20, "conduction_bottom_at": "zone-boundary point k = (0.5, 0.5, 0)", "distance_to_the_next_conduction_band_eV": 0.31, "hole_mass_mₑ": 1.8, "hole_masses_by_direction_mₑ": {"in the ab plane": 2.0, "along c": 1.5}, "hole_density_of_states_mass_mₑ": 1.7, "effective_density_of_valence_states_at_300_K_per_cm3": 5.4e+19, "valence_top_at": "zone-boundary point k = (0, 0, 1)", "distance_to_the_next_valence_band_eV": 0.74}, "structure": {"cell": {"a": 7.595, "c": 10.4}, "sites": [["Rb", "4e", 0, 0, 0.1732], ["Pb", "2c", 0, 0.5, 0.25], ["P", "8g", 0.1574, 0.2147, 0.5314], ["O", "8g", 0.0502, 0.8079, 0.5637], ["O", "8g", 0.1224, 0.6891, 0.0438], ["O", "8g", 0.1879, 0.7522, 0.3428]], "relaxed_in": "r²SCAN", "starting_structure": "a guess, made by putting other elements into another crystal's structure, and relaxing or resizing it with learned potentials"}, "ground_state": {"method": "r²SCAN", "program": "dft", "energy_above_hull_meV_per_atom": 0, "magnetic_order": "none"}, "run_times": {"this_property": ["r²SCAN single point with band energies (19 atoms, 3×3×3 k-mesh, bands at 32 k-points): 23 s on 4 vCPUs (AMD EPYC).", "r²SCAN single point with band energies, 4 runs (19 atoms, 3×3×3 k-mesh): from 16 s (bands at 211 k-points) to 27 s (bands at 218 k-points) on 16 vCPUs (AMD EPYC), summing to 87 s.", "BoltzTraP2, band interpolation and Boltzmann transport (19 atoms, 4 bands, 421 irreducible k-points): 4 s on 4 vCPUs (AMD EPYC).", "Together these used 25 vCPU-minutes."]}}